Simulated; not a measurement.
{"material": "amorphous Ni₅₀W₅₀", "nominal_atomic_percent": {"Ni": 50.0, "W": 50.0}, "how_its_cells_were_made": "The learned potential PET-MAD-S 1.6 cooled 6 melts of about 100 atoms (starting temperature 2100 to 2600 K) at 16 to 20 K/ps, with its pressure corrected to DFT's, to 45% of their starting temperature, and then to 300 K in a few ps. VASP, in r²SCAN at one k-point, without spin, then relaxed each glass's atoms and volume at 0 K. So fast a quench leaves more disorder than a real glass has, and the composition may really crystallise or unmix.", "cell": "Number 4 of 6. One cell's values scatter about the glass's.", "atoms_in_the_cell": {"Ni": 50, "W": 50}, "structure": {"method": "A learned potential's quench, relaxed in r²SCAN by VASP.", "cubic_cell_side_angstrom": 11.008, "positions_angstrom": {"Ni": [[5.67, 10.22, 1.42], [1.55, 1.95, 6.56], [7.7, 10.42, 4.67], [9.75, 4.13, 9.47], [5.76, 11.0, 6.15], [3.74, 4.76, 5.03], [9.9, 10.36, 1.1], [4.15, 5.42, 0.65], [3.0, 0.72, 3.89], [6.16, 4.31, 1.19], [6.86, 10.94, 8.56], [6.04, 8.79, 3.51], [9.11, 1.43, 4.57], [0.1, 3.98, 3.17], [0.58, 6.02, 2.07], [2.19, 2.99, 4.45], [1.19, 3.18, 9.7], [8.35, 3.15, 6.13], [4.5, 7.3, 10.22], [8.99, 4.8, 4.48], [2.93, 10.47, 8.9], [8.28, 8.14, 4.1], [4.88, 4.17, 7.64], [3.75, 0.71, 1.58], [6.4, 2.29, 7.24], [9.06, 8.69, 10.55], [10.01, 6.18, 10.88], [8.29, 1.97, 8.93], [1.28, 5.18, 4.86], [4.76, 0.84, 7.98], [1.85, 4.83, 0.32], [5.22, 6.88, 5.05], [5.97, 1.79, 1.25], [7.71, 6.85, 0.74], [5.76, 5.25, 9.83], [4.34, 9.39, 5.03], [10.77, 3.84, 0.67], [9.67, 7.62, 2.02], [0.73, 5.52, 9.0], [7.86, 4.75, 10.69], [3.02, 8.5, 6.55], [4.99, 5.47, 3.06], [7.91, 8.77, 8.1], [6.7, 1.85, 4.88], [2.94, 7.05, 1.71], [1.09, 0.87, 8.6], [2.27, 0.99, 10.68], [10.66, 0.3, 6.28], [7.26, 6.19, 3.2], [3.55, 6.2, 6.8]], "W": [[10.1, 1.87, 2.24], [7.8, 0.65, 2.56], [8.3, 2.62, 0.55], [0.77, 9.82, 10.37], [10.7, 3.28, 5.48], [2.98, 0.07, 6.4], [0.91, 8.51, 2.19], [1.31, 10.97, 1.88], [4.5, 2.82, 3.13], [9.11, 5.07, 1.97], [7.35, 3.38, 3.09], [5.67, 6.78, 7.83], [10.51, 6.94, 4.35], [2.66, 7.18, 4.26], [3.29, 5.2, 9.32], [10.48, 7.8, 8.64], [4.96, 9.28, 8.19], [8.12, 6.63, 9.23], [3.56, 9.34, 2.74], [2.64, 4.77, 2.75], [5.41, 7.49, 1.55], [4.24, 2.37, 5.82], [9.64, 10.6, 8.79], [6.6, 8.73, 6.0], [7.75, 0.17, 10.85], [1.03, 7.0, 6.56], [2.52, 7.74, 8.77], [1.8, 2.51, 1.79], [7.45, 4.47, 7.99], [7.8, 9.07, 1.79], [10.58, 1.45, 10.59], [10.01, 5.34, 7.06], [6.2, 4.45, 5.35], [6.44, 8.85, 10.3], [3.9, 3.02, 0.26], [0.63, 1.12, 4.2], [6.06, 2.74, 9.78], [8.25, 0.6, 6.72], [5.36, 0.31, 3.62], [4.89, 0.37, 10.36], [9.96, 10.05, 3.62], [3.22, 2.38, 8.73], [1.38, 9.48, 4.69], [0.94, 9.62, 7.53], [2.02, 4.26, 7.09], [3.33, 9.33, 0.13], [1.21, 7.23, 10.87], [7.89, 6.46, 6.03], [9.72, 8.81, 6.13], [10.42, 2.48, 7.91]]}}, "density": {"method": "The volume that VASP's r²SCAN gave after the learned potential's quench.", "known_error": "Against 31 measured amorphous metals it was 3% high on average, and its root-mean-square error in a change was 9%.", "g_per_cm3": 15.1}, "resistivity": {"method": "Calculated by the Kubo–Greenwood formula, in r²SCAN without spin, by our plane-wave PAW DFT code, at 500 eV on a shifted 3×3×3 mesh. The formula's delta function is broadened to a half-width of 0.1 eV at 1/e of its height. The conductivity is averaged over the axes. The structure is VASP's relaxed one, with no thermal motion, so the temperature enters only by the Fermi function. Spin–orbit coupling, localisation beyond the cell, and a real sample's impurities, voids and surfaces are left out.", "known_error": "It narrowly missed our bar on 93 measured amorphous metals with under 40% of Mn, Fe and Co. It was about 10% low on average, and the root-mean-square error of the logarithm was 26% (32% among films), against 53% for one constant. By a split made afterwards, the 71 that are based on transition metals give 21% against 28%, with 83% of clearly different pairs in the right order, where our bar is 85%. All ten that measure over 300 µΩ cm came out at 0.4 to 0.7 of that. Only one of the 93 held nitrogen, and none was a boride or phosphide of an early transition metal.", "at_300_k_microohm_cm": 142.0, "at_other_broadenings_microohm_cm": {"0.05 eV": 150.0, "0.2 eV": 139.0, "0.4 eV": 137.0}, "notes_on_the_results": {"cautions": ["Among the checked alloys that were calculated at 100 to 200 µΩ cm, one constant did as well as this method (22%), so a small difference from another such alloy may not be real."]}}, "density_of_states": {"method": "Our sums over the same levels, in r²SCAN without spin, by our plane-wave PAW DFT code, each broadened by exp(−x²/s²) with s = 0.15 eV, and counting both spins.", "known_error": "It wasn't checked against measurements. A measured Sommerfeld coefficient is larger than the bare one, by the electrons' coupling to vibrations and spins.", "at_the_fermi_level_per_ev_and_atom": 0.8}, "run_times": ["r²SCAN ground state and Kubo–Greenwood sums in our DFT code (100 atoms): 312 s on 16 vCPUs (AMD EPYC)."]}